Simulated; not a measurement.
{"formula": "AsP", "space_group": "C2/m", "property": "Bader charges", "method": {"name": "r²SCAN+rVV10, with Bader's analysis of the density", "program": "our DFT code", "known_error": "In our tests on over 100 crystals, our DFT code's and VASP's mean charges of an element differed by 0.01 e in the median, and by about 0.3 e at most, in perchlorates, where our DFT code's match a calculation with all the electrons."}, "notes": ["A Bader charge is not an oxidation state: in a salt it's usually smaller, and in an alloy it also counts how the atoms share the space.", "Our own script averages the atoms' charges, and gives any maximum of the density on a bond between two like atoms of a non-metal or metalloid to those atoms."], "caution": "The crystal's structure or ground state is in some doubt; see the notes after the results.", "values": {"mean_charges_e": {"As": 0.15, "P": -0.15}, "mean_basin_volumes_Å3": {"As": 22.0, "P": 21.1}}, "structure": {"cell": {"a": 10.899, "b": 3.485, "c": 4.545, "beta": 88.06}, "sites": [["As", "4i", 0.1091, 0, 0.4023], ["P", "4i", 0.4018, 0, 0.9439]], "relaxed_in": "r²SCAN+rVV10", "starting_structure": "a calculated one from the Materials Project"}, "ground_state": {"method": "r²SCAN+rVV10", "program": "our DFT code", "energy_above_hull_meV_per_atom": 25, "magnetic_order": "none"}, "notes_on_the_results": {"notes": ["The remaining notes are on the crystal's structure and ground state.", "An estimate puts this formula's other structure higher. It rests on a stored DFT result in our DFT code's r²SCAN, shifted by a fit to the scale of our DFT code's r²SCAN+rVV10. Only the shift depends on a structure that a learned potential relaxed.", "In r²SCAN+rVV10, a gap as narrow as this crystal's is often half the real one, or less."]}, "run_times": {"this_property": ["Our DFT code, r²SCAN+rVV10 single point with Bader charges (4 atoms, 2,560 k-points): 11 s on 16 vCPUs (AMD EPYC)."]}}